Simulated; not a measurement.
{"formula": "GeSe", "space_group": "Fm-3m", "property": "surface energy and work function", "of": {"face": "(1 1 1)", "termination": "half a plane of Ge, with Se at 1.62 Å beneath it as cut"}, "method": {"name": "r²SCAN on a slab", "program": "dft", "known_error": "In our r²SCAN tests, work functions were 0.2 eV too low on average and up to 0.7 (37 faces of 16 crystals), and five elements' mean surface energies within 21% of measurement; compounds' are untested."}, "notes": ["The surface stress is rough: in our test on one face of a metal, it went from 0.8 to 1.9 N/m with the mesh and the thickness.", "The cut leaves half of one plane on each side, and a face that ends in a whole plane can have very different values.", "The cut breaks 21.9 Ge–Se (2.81 Å) bonds per nm², for the two new faces together.", "The slab is bare and stoichiometric. A learned potential (PET-OMat) chose its cut and starting positions, from which r²SCAN relaxed it, with its middle held. A reconstruction may have been missed, and no other thickness was tried.", "The remaining notes are on the crystal's structure and ground state.", "A real form can lie above another if it is made at high pressure or temperature. DFT can also misrank two forms, as r²SCAN puts rutile above anatase, and hcp Co above bcc."], "caution": "Some of these results are doubtful; see the notes after them.", "values": {"surface_energy_J_per_m2": null, "work_function_eV": null, "tensile_surface_stress_averaged_over_directions_N_per_m": 0.1, "outer_atoms_move_out_from_slab_middle_A": {"Ge": -0.27}}, "structure": {"cell": {"a": 5.619}, "sites": [["Ge", "4a", 0, 0, 0], ["Se", "4b", 0.5, 0.5, 0.5]], "relaxed_in": "r²SCAN", "starting_structure": "a calculated one from the Materials Project", "slab": {"atoms": 20, "thickness_A": 16.2, "surface_cell": {"a": 3.97, "b": 6.88, "gamma": 90.0}}}, "ground_state": {"method": "r²SCAN", "program": "dft", "energy_above_hull_meV_per_atom": 100, "magnetic_order": "none"}, "notes_on_the_results": {"notes": ["Relaxed in a learned potential, the crystal would itself distort in this face's cell. That may have lowered the surface energy by up to 0.04 J/m², so it isn't given as a value. The slab's free planes may have distorted too, so its other values are less sure.", "The crystal has next to no gap, but the slab has one of 0.28 eV, and its Fermi level is taken at the middle of that. So its levels are unreliable, and aren't given as values.", "The atoms of so soft a crystal can stay where the learned potential left them, with forces under the limit, so the outer atoms' moves are unsure.", "The remaining notes are on the crystal's structure and ground state.", "Another structure of this formula, one from Alexandria in space group R-3m, whose strongest bonds, judged by their lengths, form layers, lies 97 meV per atom below the crystal.", "The ground state's bands, in r²SCAN, touch or overlap only slightly, and that functional can close a real gap."]}, "run_times": {"this_property": ["The learned potential PET-OMat, first guess at the structure, which DFT may not use (2 atoms): 9 s on 4 vCPUs (AMD EPYC).", "The learned potential PET-OMat, screening and relaxations of candidate slabs, 3 runs (at most 128 atoms): from 24 s (1 face) to 48 s (7 faces) on 16 vCPUs, summing to 1.8 min.", "r²SCAN relaxation in a fixed cell, 4 runs (cell with vacuum): from 14 s (12 atoms, 100 k-points, 4 steps) to 78 s (36 atoms, 30 k-points, 7 steps) on 16 vCPUs (AMD EPYC), summing to 3.2 min.", "r²SCAN single point, 3 runs: from 20 s (2 atoms, 4,704 k-points) to 47 s (4 atoms, 2,240 k-points) on 4 vCPUs (AMD EPYC), summing to 90 s.", "r²SCAN single point, 4 runs: from 26 s (20 atoms, 112 k-points, cell with vacuum) to 94 s (36 atoms, 56 k-points, cell with vacuum) on 16 vCPUs, summing to 3.9 min.", "r²SCAN single point with band energies, 4 runs (cell with vacuum): from 22 s (12 atoms, 196 k-points, bands at 23 k-points) to 82 s (36 atoms, 56 k-points, bands at 20 k-points) on 16 vCPUs, summing to 3.4 min.", "Together these used 3.4 vCPU-hours.", "These runs were for 4 cuts of its faces together."]}}